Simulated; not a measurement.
{"formula": "SrMgNiF6", "space_group": "P-31c", "property": "phonon spectrum", "method": {"name": "harmonic phonons by finite displacements in r²SCAN+U", "program": "The DFT code for the forces and phonopy 4.13 for the interpolation, with our own scripts for the force constants and sums", "known_error": "In our tests of r²SCAN on magnetic insulators, mostly with a U, the highest optical frequency at Γ, without any longitudinal shift, was typically 1% from the measured one and at worst 35% (17 crystals), and the entropy, which lacks the spins' part, up to 22% too low (4)."}, "notes": ["The force constants are from frozen waves at 4 distinct wavevectors, on a superlattice that is at least 10 Å across.", "The LO–TO splitting is from Born charges and ε∞ found by perturbation theory with PBEsol+U, on the crystal as relaxed in PBEsol+U, with a U of 6.2 eV on Ni, so the longitudinal modes and the highest frequency are less sure than the rest.", "The optical frequencies at Γ are without the shift of the longitudinal modes.", "The sums over the modes are given whether or not the crystal survives to each temperature, and leave out anharmonicity, thermal expansion and the spins' part.", "An instability between the calculated wavevectors could be missed, as could a weak one to a uniform strain.", "The Debye temperature is that of a Debye spectrum with the same mean frequency, and can lie far from the usual one, which rests on the sound waves.", "The dispersion's lines are in the reciprocal axes of the conventional cell, and run from Γ up to the wave that doubles the primitive cell. A point with * is interpolated, which is least sure for the lowest branches, and can make a real mode imaginary. At ζ = 0 the longitudinal modes have their shift for that direction.", "The remaining notes are on the crystal's structure and ground state.", "In our tests on five chlorides and bromides, the gap in r²SCAN with a U was up to 1.5 eV too narrow. We have tested no fluoride, whose gap may be several eV too narrow.", "r²SCAN+U can choose the wrong magnetic order, or give one to a crystal that really has none."], "caution": "The crystal's structure or ground state is in some doubt; see the notes after the results.", "structure": {"cell": {"a": 5.235, "c": 10.438}, "sites": [["Sr", "2b", 0, 0, 0], ["Mg", "2c", "1/3", "2/3", 0.25], ["Ni", "2d", "2/3", "1/3", 0.25], ["F", "12i", 0.0034, 0.3673, 0.1447]], "relaxed_in": "r²SCAN+U (U = 2.4 eV on Ni)", "starting_structure": "a calculated one from the Alexandria database"}, "values": {"has_imaginary_modes": false, "highest_frequency_cm-1": 536, "optical_frequencies_at_gamma_cm-1": [86, 86, 105, 105, 110, 110, 129, 129, 138, 138, 146, 146, 171, 184, 190, 204, 211, 211, 219, 219, 223, 242, 260, 292, 292, 298, 298, 314, 314, 316, 316, 338, 338, 341, 341, 385, 389, 390, 390, 393, 393, 405, 409, 434, 450, 450, 455, 455, 462, 470, 533], "highest_longitudinal_frequency_at_gamma_cm-1": 535, "frequencies_at_zone_boundary_cm-1": {"M": [37, 56, 68, 76, 99, 103, 107, 110, 116, 129, 131, 148, 149, 150, 162, 171, 174, 175, 180, 208, 212, 215, 216, 230, 250, 264, 270, 280, 301, 301, 304, 305, 312, 317, 347, 352, 364, 366, 377, 381, 400, 408, 410, 415, 429, 432, 433, 434, 449, 457, 461, 470, 491, 515], "A": [51, 51, 51, 51, 72, 72, 129, 129, 129, 129, 137, 137, 137, 137, 152, 152, 187, 187, 214, 214, 215, 215, 215, 215, 260, 260, 295, 295, 295, 295, 315, 315, 315, 315, 340, 340, 340, 340, 390, 390, 391, 391, 391, 391, 407, 407, 453, 453, 453, 453, 466, 466, 536, 536], "L": [58, 58, 80, 80, 85, 85, 108, 108, 122, 122, 142, 142, 150, 150, 168, 168, 178, 178, 185, 185, 213, 213, 226, 226, 263, 263, 273, 273, 302, 302, 304, 304, 315, 315, 353, 353, 361, 361, 379, 379, 399, 399, 419, 419, 426, 426, 434, 434, 455, 455, 465, 465, 503, 503]}, "dispersion_cm-1": {"(ζ, 0, 0)": {"ζ = 0": [0, 0, 0, 86, 86, 105, 105, 110, 110, 129, 130, 138, 146, 146, 164, 171, 184, 190, 204, 211, 216, 219, 219, 223, 242, 260, 292, 293, 298, 298, 314, 314, 316, 318, 338, 341, 341, 341, 385, 389, 389, 393, 393, 405, 409, 434, 437, 450, 455, 455, 462, 470, 530, 533], "ζ = 1/4*": [35, 64, 65, 83, 93, 97, 106, 109, 115, 116, 136, 136, 139, 156, 157, 163, 172, 174, 191, 207, 218, 226, 230, 234, 253, 260, 280, 286, 301, 302, 302, 304, 311, 314, 344, 347, 347, 353, 383, 387, 395, 396, 401, 420, 423, 428, 429, 450, 455, 456, 462, 479, 497, 524], "ζ = 1/2": [37, 56, 68, 76, 99, 103, 107, 110, 116, 129, 131, 148, 149, 150, 162, 171, 174, 175, 180, 208, 212, 215, 216, 230, 250, 264, 270, 280, 301, 301, 304, 305, 312, 317, 347, 352, 364, 366, 377, 381, 400, 408, 410, 415, 429, 432, 433, 434, 449, 457, 461, 470, 491, 515]}, "(ζ, ζ, 0)": {"ζ = 0": [0, 0, 0, 86, 86, 105, 105, 110, 110, 129, 130, 138, 146, 146, 164, 171, 184, 190, 204, 211, 216, 219, 219, 223, 242, 260, 292, 293, 298, 298, 314, 314, 316, 318, 338, 341, 341, 341, 385, 389, 389, 393, 393, 405, 409, 434, 437, 450, 455, 455, 462, 470, 530, 533], "ζ = 1/3*": [73, 73, 86, 86, 95, 95, 98, 98, 121, 121, 121, 129, 131, 146, 165, 165, 192, 192, 194, 194, 214, 214, 226, 226, 261, 261, 275, 275, 287, 288, 293, 301, 325, 325, 346, 346, 378, 378, 378, 387, 389, 409, 409, 415, 421, 421, 437, 437, 448, 448, 474, 485, 485, 502], "ζ = 1/2": [37, 56, 68, 76, 99, 103, 107, 110, 116, 129, 131, 148, 149, 150, 162, 171, 174, 175, 180, 208, 212, 215, 216, 230, 250, 264, 270, 280, 301, 301, 304, 305, 312, 317, 347, 352, 364, 366, 377, 381, 400, 408, 410, 415, 429, 432, 433, 434, 449, 457, 461, 470, 491, 515]}, "(0, 0, ζ)": {"ζ = 0": [0, 0, 0, 86, 86, 105, 110, 110, 129, 129, 137, 138, 138, 146, 146, 171, 184, 191, 204, 211, 211, 219, 219, 223, 242, 273, 292, 292, 298, 298, 314, 314, 316, 316, 338, 338, 341, 341, 389, 389, 389, 391, 393, 393, 405, 409, 450, 450, 455, 455, 462, 470, 533, 535], "ζ = 1/4*": [26, 26, 39, 73, 73, 96, 119, 119, 130, 130, 136, 136, 141, 143, 143, 165, 185, 190, 207, 212, 212, 218, 218, 220, 248, 269, 293, 293, 297, 297, 315, 315, 316, 316, 339, 339, 341, 341, 389, 390, 390, 390, 393, 393, 405, 409, 451, 451, 455, 455, 463, 469, 535, 536], "ζ = 1/2": [51, 51, 51, 51, 72, 72, 129, 129, 129, 129, 137, 137, 137, 137, 152, 152, 187, 187, 214, 214, 215, 215, 215, 215, 260, 260, 295, 295, 295, 295, 315, 315, 315, 315, 340, 340, 340, 340, 390, 390, 391, 391, 391, 391, 407, 407, 453, 453, 453, 453, 466, 466, 536, 536]}}, "density_of_states": {"bin_width_cm-1": 40, "percent_of_modes": [0, 6, 10, 11, 9, 9, 6, 11, 7, 9, 10, 9, 3, 1]}, "mean_frequency_cm-1": 273, "mean_frequency_by_element_cm-1": {"Sr": 137, "Mg": 355, "Ni": 238, "F": 287}, "debye_temperature_of_the_mean_frequency_K": 523, "widest_gap_cm-1": 10, "branch_groups": [{"branches": 24, "range_cm-1": [0, 236], "kinetic_energy_percent": {"F": 58, "Sr": 23, "Ni": 15}}, {"branches": 10, "range_cm-1": [242, 326], "kinetic_energy_percent": {"F": 75, "Mg": 13}}, {"branches": 20, "range_cm-1": [336, 536], "kinetic_energy_percent": {"F": 73, "Mg": 18}}], "zero_point_energy_meV_per_atom": 50.7, "vibrational_free_energy_meV_per_atom": {"50 K": 50, "100 K": 48, "200 K": 36, "298 K": 16, "600 K": -87, "1000 K": -280}, "vibrational_entropy_J_per_K_mol_atoms": {"50 K": 1.9, "100 K": 6.5, "200 K": 16.2, "298 K": 24.0, "600 K": 40.0, "1000 K": 52.4}, "isochoric_heat_capacity_J_per_K_mol_atoms": {"50 K": 3.9, "100 K": 10.0, "200 K": 17.9, "298 K": 21.2, "600 K": 23.9, "1000 K": 24.6}, "isochoric_specific_heat_at_298_K_J_per_g_K": 0.669, "mean_on_site_force_constant_N_per_m": {"Sr": 123, "Mg": 205, "Ni": 250, "F": 110}, "rms_displacement_along_one_axis_at_298_K_Å": {"Sr": 0.094, "Mg": 0.093, "Ni": 0.089, "F": 0.119}, "rms_displacement_along_one_axis_at_0_K_Å": {"Sr": 0.042, "Mg": 0.052, "Ni": 0.042, "F": 0.065}, "rms_displacement_by_axis_at_298_K_Å": {"Sr": {"c": 0.08, "perpendicular to c": 0.099}, "Mg": {"c": 0.102, "perpendicular to c": 0.087}, "Ni": {"c": 0.098, "perpendicular to c": 0.083}, "F": {"c": 0.126, "perpendicular to c": 0.115}}}, "ground_state": {"method": "r²SCAN+U", "program": "dft", "energy_above_hull_meV_per_atom": 18, "magnetic_order": "ferromagnetic", "kind_of_order_is_decided_in_this_method": false}, "notes_on_the_results": {"notes": ["The zone's boundary is listed only where a wave doubles the cell. The softest mode there has 44% of its kinetic energy on Sr, 38% on F and 12% on Ni, and moves the atoms mostly perpendicular to c.", "The forces are those of its calculated ferromagnetic order at 0 K.", "The remaining notes are on the crystal's structure and ground state.", "The magnetic order is undecided, since the lowest states are too close to rank with confidence."]}, "run_times": {"this_property": ["r²SCAN+U single point (18 atoms, 96 k-points, spin-polarised): 35 s on 4 vCPUs (AMD EPYC).", "r²SCAN+U single point, 47 runs (spin-polarised): from 16 s (18 atoms, 96 k-points) to 68 s (36 atoms, 48 k-points) on 16 vCPUs (AMD EPYC), summing to 36 min.", "PBEsol+U single point, 2 runs (18 atoms, spin-polarised): 11 s (48 k-points) and 27 s (196 k-points) on 4 vCPUs (AMD EPYC).", "PBEsol+U relaxation (18 atoms, 48 k-points, spin-polarised, 5 steps): 21 s on 4 vCPUs (AMD EPYC).", "PBEsol+U single point with band energies, 2 runs (18 atoms, 196 k-points, spin-polarised): 11 s (bands at 21 k-points) and 13 s (bands at 37 k-points) on 16 vCPUs (AMD EPYC).", "PBEsol+U DFPT permittivity and Born charges with their ground state (18 atoms, 48 k-points, further k-points of its own for the field's response, spin-polarised): 27 s on 16 vCPUs (AMD EPYC).", "phonopy, phonon spectrum and thermal properties from given force constants (18 atoms): 14 s on 4 vCPUs (Intel Xeon).", "phonopy, phonon density of states from given force constants (18 atoms): 6 s on 4 vCPUs (Intel Xeon).", "phonopy, phonon dispersion from given force constants (18 atoms): 2 s on 4 vCPUs (Intel Xeon).", "Together these used 9.9 vCPU-hours."]}}